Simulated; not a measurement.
{"step": "the O vacancy + H₂ → 2 H on its cations", "site": "a vacancy of O", "place": "5.3 Å into the amorphous Al₂O₃ from interface 1, ZnO(11-20) under amorphous Al₂O₃", "stack": "amorphous Al₂O₃ on ZnO(11-20)", "series": ["the reactions of one O vacancy (at O215, a vacancy of O) in a stack of amorphous Al₂O₃ on ZnO(11-20), by the reagent", "the step the O vacancy + H₂ → 2 H on its cations, at the O vacancy of amorphous Al₂O₃ in a stack of amorphous Al₂O₃ on ZnO(11-20), by its depth at interface 1, ZnO(11-20) under amorphous Al₂O₃"], "model": "The clean cell has 253 atoms and is 11.2 × 10.4 Å in the plane. It repeats 13 Å of ZnO and 12 Å of amorphous Al₂O₃, with no vacuum. The periodic stack has 13 Å of ZnO(11-20), at its own lattice, and 12 Å of amorphous Al₂O₃, with two abrupt interfaces and no hydrogen. The glass was melted and quenched between the crystal's faces, with springs to keep the crystal whole, on the learned potential NEP89, and then annealed on the learned potential PET-MAD, while a restraint kept the layers from polarising along the normal. This one was chosen from 8 that r²SCAN relaxed, by their energies, gaps, built-in fields and odd coordinations. r²SCAN aged it by keeping whichever of 210 local disturbances lowered it without ordering the glass further, and relaxed its atoms and its period. One that lowered it by 0.3 eV, at rough settings, wasn't kept. It is one model of many possible local structures. The disorder of so small a cell leaves a built-in field of about 0.7 V/nm in the film, in HSE06, which shifts its levels with depth.", "method": "Plane-wave PAW DFT in our DFT code, with waves that fade out about a cutoff of 510 eV and end at 561, the one k-point (¼, ¼, ¼) and 0.01 eV of Gaussian smearing. A model of springs sketched routes for this step, with its possible partners and the sides from which they meet. A learned potential followed those, and proposed 2 routes. The meta-GGA r²SCAN took a single point at each one's top, and relaxed the ends of each, with all atoms free in a fixed lattice. It ran a climbing-image nudged elastic band of five inner images on 2 of them, and the one with about the lowest top is given, with a preference for the named bonds and for low ends. The screened hybrid HSE06 then relaxed that route's ends and band again. The values in the double range-separated hybrid HISS are single points on HSE06's structures. The values in r²SCAN+rVV10 and the GGA RPBE are single points on r²SCAN's structures. The periodic images of each stage's fitted dipole are removed by this study's own model of layered dielectrics. Every functional's start, top and end were solved with a search for lower electronic states. This is one step at one site of one model, and another mechanism can be lower. The energies have no vibrations, tunnelling or temperature.", "known_errors": "Against 10 measured activation energies of H₂'s reaction with dangling bonds and of the H's loss, with zero-point terms, HSE06 was 0.35 eV off on average (16% of their size). That missed our marks, but beat predicting no change between like cases. The others' mean misses were: HISS 0.36 eV (17%), r²SCAN 0.39 eV (18%). At the Si and Ge of a channel, its barriers counted from H₂ in the gas were on average 0.33 eV too low (21%), and its energies to free an H atom 0.48 eV too high (18%). Some of the measured barriers count from H₂ dissolved in the oxide, which could move that first error by 0.1 eV (6%) either way. Those are all in Si, SiGe, SiC or SiO₂, and no other material's, passivant's or step's energy was checked. In 162 cases drawn at random, a wider search from another seed found a top over 0.1 eV lower in r²SCAN for 11, by up to 1.05 eV (65% of its barrier). In 124 cases, VASP's r²SCAN barrier on the same structures differed by 0.01 eV on average (0.9%). A site alone was relaxed once from the clean stack's structure, with no search for lower forms. ", "conventions": "The reaction energy is the end's less the start's. Each is this route's own local minimum, with the reactants or the products side by side, and their lowest form can lie well under it. Atoms keep their numbers in the clean stack, but for added ones and the site's own H, which follow those, and z runs across the layers. Each near atom is given in one periodic image, so a bond may cross the cell's edge. An IAO charge is an atom's charge in our DFT code's intrinsic atomic orbitals.", "bonds_in_HSE06": {"broken": ["O127–Al155", "Al148–Al167", "H254–H255"], "formed": ["Al148–H254", "Al155–H254", "Al167–H255"]}, "barrier_eV": {"HSE06": 0.76, "HISS": 0.82, "r²SCAN": 0.65, "r²SCAN+rVV10": 0.65, "RPBE": 0.73}, "reverse_barrier_eV": {"HSE06": 1.8, "HISS": 2.02, "r²SCAN": 1.8, "r²SCAN+rVV10": 1.79, "RPBE": 1.71}, "reaction_energy_eV": {"HSE06": -1.04, "HISS": -1.2, "r²SCAN": -1.15, "r²SCAN+rVV10": -1.14, "RPBE": -0.98}, "eV over the neutral site alone and H₂ in the gas": {"start": {"HSE06": 0.45, "HISS": 0.38, "r²SCAN": 0.37, "r²SCAN+rVV10": 0.26, "RPBE": 0.8}, "top": {"HSE06": 1.21, "HISS": 1.19, "r²SCAN": 1.02, "r²SCAN+rVV10": 0.91, "RPBE": 1.53}, "end": {"HSE06": -0.6, "HISS": -0.82, "r²SCAN": -0.78, "r²SCAN+rVV10": -0.88, "RPBE": -0.18}}, "agreement_of_the_functionals": {"spread_of_the_barrier": "0.17 eV, or 22% of HSE06's barrier", "all_give_the_reaction_energy_one_sign": true}, "paths": {"HSE06": {"distance_along_it_angstrom": [0.0, 0.51, 1.78, 3.29, 4.88, 6.7, 8.81], "uncorrected_energy_eV": [0.0, 0.0, 0.76, -0.12, -0.3, -0.77, -1.04], "lengths_angstrom": {"O127–Al155": [1.92, 1.93, 1.93, 1.93, 1.93, 2.0, 2.99], "Al140–H255": [3.24, 3.23, 3.0, 2.68, 2.69, 2.66, 1.97], "Al148–Al167": [2.8, 2.82, 3.03, 3.22, 3.41, 3.26, 3.41], "Al148–H254": [3.28, 3.52, 2.98, 3.18, 2.86, 1.8, 1.75], "Al155–H254": [3.1, 3.45, 3.38, 3.37, 2.88, 2.01, 1.8], "Al167–H254": [2.78, 2.91, 2.69, 2.13, 1.62, 1.72, 2.0], "Al167–H255": [2.57, 2.45, 1.92, 1.72, 2.2, 1.91, 1.73], "H254–H255": [0.75, 0.75, 1.07, 2.16, 2.17, 2.08, 2.24]}}, "r²SCAN": {"distance_along_it_angstrom": [0.0, 1.49, 2.69, 4.18, 6.07, 7.57, 9.32], "uncorrected_energy_eV": [0.0, 0.65, -0.49, -0.29, -0.59, -0.86, -1.15], "lengths_angstrom": {"O127–Al155": [1.93, 1.93, 1.93, 1.95, 1.93, 2.09, 2.97], "Al140–H255": [3.26, 3.0, 2.81, 2.74, 2.61, 2.46, 1.94], "Al148–Al167": [2.82, 3.05, 3.31, 3.36, 3.28, 3.3, 3.43], "Al148–H254": [3.31, 2.99, 3.3, 3.4, 2.17, 1.73, 1.75], "Al155–H254": [3.11, 3.38, 3.44, 3.28, 2.37, 1.95, 1.81], "Al167–H254": [2.79, 2.69, 2.8, 1.65, 1.64, 1.76, 2.0], "Al167–H255": [2.58, 1.91, 1.7, 1.9, 2.37, 1.8, 1.73], "H254–H255": [0.74, 1.07, 2.35, 2.15, 2.06, 2.09, 2.25]}}}, "hydrogen's_vibrations_in_r²SCAN": {"moving_atoms_with_all_others_held": ["H254", "H255"], "harmonic_modes_per_cm": {"start": [212, 430, 491, 584, 707, 4330], "top": ["739i", 730, 1059, 1098, 1264, 1459], "end": [647, 758, 945, 1224, 1524, 1625], "H₂ in the gas": [4437]}, "zero_point_energy_to_add_eV": {"barrier": {"H": -0.071, "D": -0.05}, "top_over_H₂_in_the_gas": {"H": 0.07, "D": 0.05}, "reverse_barrier": {"H": -0.069, "D": -0.049}, "reaction_energy": {"H": -0.002, "D": -0.001}}}, "rates": {"about": "Estimates as (kT/h) exp(−barrier/kT), with any zero-point term above, and with no entropy or tunnelling. They are for atoms that already lie as at that end, so the supply of a reactant isn't in them. A barrier under 0.15 eV has none, nor has a path with no top between its ends, or an end that is held or that lies over a dip. The isotope ratio is from the harmonic partition functions of the modes above. An error of 0.1 eV is a factor of 18 at 125 °C, and of 6 at 400 °C.", "forward at 125 °C": {"log10_per_second": {"HSE06": 4.2, "HISS": 3.4, "r²SCAN": 5.6, "r²SCAN+rVV10": 5.6, "RPBE": 4.6}, "spread_in_decades": 2.2, "rate_over_that_with_D_for_every_moving_H": 3.2}, "forward at 400 °C": {"log10_per_second": {"HSE06": 8.0, "HISS": 7.5, "r²SCAN": 8.8, "r²SCAN+rVV10": 8.8, "RPBE": 8.2}, "spread_in_decades": 1.3, "rate_over_that_with_D_for_every_moving_H": 2.5}, "reverse at 125 °C": {"log10_per_second": {"HSE06": -9.0, "HISS": -11.8, "r²SCAN": -9.0, "r²SCAN+rVV10": -8.9, "RPBE": -7.9}, "spread_in_decades": 3.9, "rate_over_that_with_D_for_every_moving_H": 2.0}, "reverse at 400 °C": {"log10_per_second": {"HSE06": 0.2, "HISS": -1.5, "r²SCAN": 0.2, "r²SCAN+rVV10": 0.3, "RPBE": 0.9}, "spread_in_decades": 2.4, "rate_over_that_with_D_for_every_moving_H": 1.6}}, "electrons_in_HSE06": {"gap of ZnO, eV": 2.52, "start": {"iao_charges": {"H254": 0.06, "H255": -0.01, "Al167": 0.92, "Al148": 0.98, "Al140": 1.33}, "localised orbitals over the valence edge of ZnO": [{"eV": 1.64, "spin": "both", "filling": 1.0, "largest_shares": {"Al167": 0.28, "Al148": 0.26, "O209": 0.07, "O127": 0.06}}]}, "top": {"iao_charges": {"H254": -0.2, "H255": 0.01, "Al167": 1.06, "Al148": 1.09, "Al140": 1.33}, "localised orbitals over the valence edge of ZnO": [{"eV": 1.91, "spin": "both", "filling": 1.0, "largest_shares": {"H254": 0.27, "H255": 0.17, "Al167": 0.11, "Al148": 0.1}}]}, "end": {"iao_charges": {"H254": -0.28, "H255": -0.28, "Al167": 1.22, "Al148": 1.28, "Al140": 1.28}}}, "ends_in_HSE06": {"start": [{"atom": "H254", "bonds_angstrom": {"H255": 0.746}}, {"atom": "H255", "bonds_angstrom": {"H254": 0.746}}, {"atom": "Al167", "bonds_angstrom": {"O242": 1.801, "O230": 1.817, "O209": 1.82, "Al148": 2.801}, "bond_angles_degrees": [94.6, 100.1, 100.5, 112.2, 115.1, 134.6]}, {"atom": "Al148", "bonds_angstrom": {"O243": 1.813, "O127": 1.815, "O214": 1.826, "Al167": 2.801}, "bond_angles_degrees": [95.7, 98.5, 98.8, 100.8, 117.1, 137.1]}, {"atom": "Al140", "bonds_angstrom": {"O243": 1.735, "O220": 1.75, "O234": 1.751, "O123": 1.765}, "bond_angles_degrees": [91.5, 97.9, 105.3, 113.5, 113.6, 126.2]}], "end": [{"atom": "H254", "bonds_angstrom": {"Al148": 1.754, "Al155": 1.803}, "bond_angles_degrees": [129.8]}, {"atom": "H255", "bonds_angstrom": {"Al167": 1.731}}, {"atom": "Al167", "bonds_angstrom": {"H255": 1.731, "O209": 1.768, "O242": 1.777, "O230": 1.801}, "bond_angles_degrees": [93.8, 98.8, 102.1, 116.1, 116.9, 127.6]}, {"atom": "Al148", "bonds_angstrom": {"O127": 1.703, "H254": 1.754, "O243": 1.788, "O214": 1.803}, "bond_angles_degrees": [87.5, 92.3, 95.6, 114.1, 121.4, 136.4]}, {"atom": "Al140", "bonds_angstrom": {"O243": 1.748, "O234": 1.776, "O123": 1.783, "O220": 1.837}, "bond_angles_degrees": [86.5, 91.0, 94.2, 115.8, 117.9, 126.3]}]}, "near_atoms_in_HSE06_angstrom": {"start": {"H255": [-0.3, -0.26, 0.99], "H254": [-0.92, 0.17, 0.97], "Al167": [1.37, 1.45, 0.04], "Al148": [0.26, 0.0, -2.09], "O221": [-1.68, -1.28, -1.15], "Al144": [-1.66, -2.18, 0.38], "O230": [-0.01, 2.57, 0.44], "O123": [0.11, -2.55, 0.56], "O186": [-2.3, 1.29, -0.28], "O242": [1.92, 1.02, 1.7], "O127": [-1.2, 1.04, -2.38], "Al155": [-1.13, 2.47, -1.1], "O243": [0.68, -1.76, -2.2], "Al140": [1.3, -2.48, -0.75], "Al131": [-2.7, 0.1, -1.72], "O209": [2.7, 2.18, -0.96], "O205": [-1.96, -2.0, 2.14], "O125": [-0.73, 0.15, 3.49], "O214": [1.39, 0.65, -3.36], "Al178": [2.83, 1.18, -2.4], "O234": [3.03, -2.31, -0.57], "Al137": [-0.88, -1.61, 3.45], "Al163": [0.8, -3.56, 1.88], "O219": [0.17, 3.77, -1.68], "Al156": [3.59, 0.31, 1.92], "Al145": [-0.04, -3.42, -2.76], "O220": [1.06, -4.09, -1.39], "O212": [-1.2, -2.4, -3.8], "Al171": [3.82, -2.72, 1.05], "O211": [2.47, -3.88, 1.6], "Al130": [3.9, -3.04, -1.95]}, "top, those over 0.1 Å from the start": {"H255": [0.0, 0.0, 0.0], "H254": [-0.71, -0.28, 0.75], "Al167": [1.27, 1.43, 0.14], "Al148": [0.03, -0.17, -2.13], "O221": [-1.58, -1.22, -1.31], "Al144": [-1.53, -1.81, 0.45], "Al140": [1.32, -2.58, -0.76], "O209": [2.48, 2.04, -0.99], "O205": [-1.9, -2.03, 2.23], "O214": [1.31, 0.57, -3.3]}, "end, those over 0.1 Å from the start": {"H255": [1.3, -0.24, -0.21], "H254": [0.11, 1.26, -1.38], "Al167": [1.35, 1.44, 0.18], "Al148": [-0.08, -0.03, -2.54], "O230": [-0.04, 2.51, 0.6], "O186": [-2.26, 1.31, -0.64], "O242": [1.98, 1.17, 1.82], "O127": [-1.58, 0.58, -3.08], "Al155": [-1.02, 2.61, -0.95], "O243": [0.63, -1.65, -2.26], "Al140": [1.27, -2.14, -0.71], "Al131": [-2.82, 0.04, -1.95], "O209": [2.48, 2.08, -1.02], "O205": [-1.99, -1.89, 2.07], "O125": [-0.71, 0.24, 3.44], "Al137": [-0.9, -1.52, 3.39], "O219": [0.22, 3.91, -1.55], "O220": [1.13, -3.87, -1.33], "Al130": [3.79, -3.12, -1.88]}}, "other_routes_in_r²SCAN": ["Its top lies 0.04 eV over the given one's."], "run_times": ["r²SCAN relaxation in our DFT code (253 atoms): 73 s on 16 vCPUs (AMD EPYC).", "r²SCAN single point with a search for lower states in our DFT code, 5 runs (252 to 254 atoms): 106 to 225 s each on 16 vCPUs (AMD EPYC, Intel Xeon).", "sketches of the reaction's routes from a model of springs: 4 s on 2 vCPUs (AMD EPYC).", "searches for saddles and their ends with a learned potential, and not DFT (254 atoms): 75 s on one shared H100.", "r²SCAN single point in our DFT code, 2 runs (254 atoms): 90 to 109 s each on 16 vCPUs (AMD EPYC 9755).", "r²SCAN relaxation of a reaction's end in our DFT code, 5 runs (252 to 254 atoms): 135 to 194 s each on 16 vCPUs (AMD EPYC, Intel Xeon).", "r²SCAN elastic band in our DFT code, 2 runs (254 atoms): 1,821 to 1,829 s each on 16 vCPUs (Intel Xeon, Intel Xeon 6975P-C).", "HSE06 relaxation in our DFT code (253 atoms): 286 s on 16 vCPUs (AMD EPYC).", "HSE06 single point with a search for lower states in our DFT code (253 atoms): 45 s on one H200.", "HSE06 relaxation of a reaction's end in our DFT code, 3 runs (252 to 254 atoms): 279 to 579 s each on 16 vCPUs (AMD EPYC, Intel Xeon).", "HSE06 elastic band in our DFT code (254 atoms): 3,681 s on 32 vCPUs (AMD EPYC).", "HSE06 single point with a search for lower states in our DFT code, 4 runs (252 to 254 atoms): 602 to 765 s each on 32 vCPUs (AMD EPYC, Intel Xeon).", "HISS single point with a search for lower states in our DFT code, 4 runs (252 to 254 atoms): 618 to 1,181 s each on 32 vCPUs (AMD EPYC, Intel Xeon).", "HISS single point with a search for lower states in our DFT code (253 atoms): 56 s on one H200.", "RPBE single point with a search for lower states in our DFT code, 5 runs (252 to 254 atoms): 68 to 120 s each on 16 vCPUs (AMD EPYC, Intel Xeon, Intel Xeon 6975P-C).", "r²SCAN+rVV10 single point with a search for lower states in our DFT code, 5 runs (252 to 254 atoms): 130 to 260 s each on 16 vCPUs (AMD EPYC, Intel Xeon).", "r²SCAN displacements of hydrogen in our DFT code, 3 runs (254 atoms): 296 to 440 s each on 16 vCPUs (AMD EPYC, Intel Xeon, Intel Xeon 6975P-C)."]}